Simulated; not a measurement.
{"formula": "AgMnSeF2", "space_group": "P4/mmm", "property": "relaxed structure and formation energy", "method": {"name": "r²SCAN", "program": "dft", "known_error": "On oxides and halides in our tests, it missed measured formation enthalpies by 0.07 eV per atom and volumes by 1% on average. Its competing phases and elements may have used one too. Put on one zero, their energies agreed within 0.13 meV per atom in nine of ten, but about one magnetic run in fifty ended in another state."}, "notes": ["A learned potential took the relaxation's first steps, and DFT finished it. No distortion of lower symmetry was looked for, except any that an order of spins or orbitals brings, so the crystal may be unstable against one.", "The hull is built from a list of measured and predicted phases of these elements, in the same method. Most of those were relaxed by a learned potential and then loosely by DFT, which in a few left the potential's cell as it was.", "In our tests the cohesive energies of 22 transition metals missed by 0.4 eV per atom on average, and a compound carries its elements' errors in proportion.", "The states at the Fermi level are averaged over about 0.1 eV.", "Our list of phases has no other structure of this formula, so none was compared.", "Without a U, r²SCAN can turn an insulating oxide or halide with moments into a metal.", "r²SCAN can give a metal moments that are too large, or that the real one lacks, and can choose the wrong order."], "values": {"formation_energy_eV_per_atom": -1.685, "energy_above_hull_meV_per_atom": 95, "cohesive_energy_eV_per_atom": 3.76, "band_gap_eV": 0.0, "states_at_fermi_level_per_eV_per_atom": 0.23, "unenhanced_sommerfeld_coefficient_mJ_per_K2_per_mol_of_atoms": 0.54, "density_g_per_cm3": 5.65, "volume_Å3_per_atom": 16.44, "magnetic_order": "ferromagnetic", "kind_of_order_is_decided_in_this_method": true, "net_moment_μB_per_formula_unit": 4.35, "dimensions_of_bonding": 3, "is_polar": false, "nearest_neighbours_Å": {"Mn–F": 1.94, "Ag–Se": 2.74, "Mn–Se": 2.74}, "neighbours": {"Ag": "4 Se at 2.74 Å [AgSe₄ square]", "Mn": "4 F at 1.94 Å and 2 Se at 2.74 Å [MnF₄Se₂ octahedron]", "Se": "2 Mn at 2.74 Å and 4 Ag at 2.74 Å", "F": "2 Mn at 1.94 Å (180° apart)"}, "shortest_distances_of_other_pairs_Å": {"Ag–Mn": 3.87, "Ag–Ag": 3.88, "Mn–Mn": 3.88}, "lowest_mixture_of_other_formulas": [{"formula": "MnF2", "space_group": "P4_2/mnm", "share_of_atoms": 0.6, "formation_energy_eV_per_atom": -2.892, "structure_is_from": "the Materials Project"}, {"formula": "AgSe2", "space_group": "Pnnm", "share_of_atoms": 0.2, "formation_energy_eV_per_atom": -0.088, "structure_is_by_analogy": true}, {"formula": "Ag2Se", "space_group": "P2_12_12_1", "share_of_atoms": 0.2, "formation_energy_eV_per_atom": -0.132, "structure_is_from": "the Materials Project"}], "energy_above_that_mixture_meV_per_atom": 95}, "structure": {"cell": {"a": 3.875, "c": 5.474}, "sites": [["Ag", "1a", 0, 0, 0], ["Mn", "1d", 0.5, 0.5, 0.5], ["Se", "1c", 0.5, 0.5, 0], ["F", "2e", 0, 0.5, 0.5]], "relaxed_in": "r²SCAN", "before_relaxation": {"source": "a calculated one from the Alexandria database", "space_group": "P4/mmm", "cell": {"a": 3.926, "c": 5.862}, "sites": [["Ag", "1a", 0, 0, 0], ["Mn", "1d", 0.5, 0.5, 0.5], ["Se", "1c", 0.5, 0.5, 0], ["F", "2e", 0, 0.5, 0.5]]}}, "notes_on_the_results": {"notes": ["Through its 4 Se, Ag shares edges with 4 Ag, and corners with 4 Ag (Ag–Se–Ag 180°) and 8 Mn. Through its 2 Se and 4 F, Mn shares corners with 8 Ag and 6 Mn (Mn–F/Se–Mn 180°).", "The formation energy is relative to fcc Ag, antiferromagnetic δ-Mn (lower in r²SCAN than its usual form), trigonal Se and F₂ molecules."]}, "run_times": {"relaxation_and_ground_state": ["The learned potential PET-OMat, first guess at the structure, which DFT may not use (5 atoms): 7 s on 4 vCPUs (Intel Xeon).", "r²SCAN single point, 11 runs (spin-polarised): from 8 s (5 atoms, 100 k-points) to 23 s (5 atoms, 1,296 k-points) on 4 vCPUs (AMD EPYC), summing to 2.5 min.", "r²SCAN single point, 7 runs (spin-polarised): from 8 s (20 atoms, 128 k-points, light settings) to 24 s (20 atoms, 324 k-points) on 16 vCPUs (AMD EPYC), summing to 93 s.", "r²SCAN relaxation (5 atoms, 490 k-points, spin-polarised, 6 steps): 19 s on 4 vCPUs (AMD EPYC).", "r²SCAN relaxation, 6 runs (spin-polarised): from 11 s (10 atoms, 256 k-points, 5 steps) to 52 s (20 atoms, 324 k-points, 7 steps) on 16 vCPUs (AMD EPYC), summing to 2.4 min.", "r²SCAN single point with band energies (5 atoms, 1,296 k-points, bands at 258 k-points, spin-polarised): 10 s on 16 vCPUs (AMD EPYC).", "Together these used 77 vCPU-minutes."]}}